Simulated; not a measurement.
{"what": "Modifying a surface, as before an etch: added N, on bare RuAl(110)", "coverage": "4 N atoms in the cell, which is 4.0 per nm², or 1/2 for each (1×1) cell of the unreconstructed face", "series": "The coverage changes, through 1, 4, 8, 12 and 16 in the cell.", "method": "Plane-wave PAW DFT in our DFT code, with a smooth cutoff centred on 570 eV, a Γ-centred 3×3 mesh, a dipole correction, and Gaussian smearing of 0.2 eV, extrapolated to zero. Slabs and gases were relaxed in r²SCAN+rVV10. RPBE and rev-vdW-DF2 are single points on the r²SCAN+rVV10 structures and lattice, and of those only rev-vdW-DF2 has dispersion. The cell keeps the untreated lattice, so a modified layer can be strained. Energies have no zero-point, thermal or spin–orbit terms, and none is a barrier. Each slab's energy had a search for lower electronic states, spin-polarised ones included. Each gas is the lowest of a few shapes, in each functional's own lowest spin, which needn't be the measured ground state.", "starting_surface": "Al₃₂Ru₃₂, over 100.2 Å². The slab was cut from the bulk crystal, with 4 atomic layers. The lowest 2 are held at the bulk's places. In r²SCAN+rVV10 this slab is slightly lower with weak magnetic moments, which may be an artefact of the functional.", "search": "Basin hopping with short anneals, on the learned potentials PET-MAD-XS and PET-MAD-S (1.6), which have no spin, tried 8,252 structures, with the added atoms on the surface, in its bonds and beneath it. The lowest structures with other added elements were also tried here, first on a learned potential. The surface's own atoms could move, but none was added or lost. A structure didn't count if a molecule had come off, if two like added atoms had bonded, if one lay among the held atoms, or if it stood over 6 Å above the starting top. DFT calculated 16 of them and relaxed 5, with PET-MAD-S choosing the optimiser's steps. The lowest in this cell needn't be the real surface's form, nor one that it can reach.", "known_errors": "This kind's check against measurements passed for structures, and missed for energies and levels. In r²SCAN+rVV10, 25 bond lengths of adatoms on metals, Si and Ge were off by a mean 1.3% (0.03 Å), and the commonest site was right in all 30 layers, though for I on Ni(100) the lowest structure was a rebuilt one, and not the measured overlayer. It overbound H, O, Cl and I on metals by a mean 12% of the bond to the free atom (0.41 eV in 14 cases, against a mark of 8%), and by 28% in the four with a halogen. On those 14, rev-vdW-DF2 erred by 12% and RPBE by 5%. They take the lowest calculated coverage, which can be below the measured one. In r²SCAN+rVV10, eight changes of a work function, ionisation energy or electron affinity were off by a mean 38% (0.51 eV, against a mark of 25%), and 11 of 12 measured signs were right. The largest error was 87% (2.6 eV), for O on diamond, where the search found a rebuilt layer that the real surface needn't have. Against nine measured enthalpies of reactions among main-group gases, the bare electronic energies were off by a mean 2% (0.16 eV) in r²SCAN+rVV10, 8% in RPBE, 5% in rev-vdW-DF2 and 2% in HSE06. Against four of tungsten's fluorides, which also lack spin–orbit coupling, r²SCAN+rVV10 overbound by a mean 7% (0.9 eV). Removal energies haven't been checked against measurements, and aren't etch rates. They can jump by several eV between coverages, with how well the hole heals. Of about 1,600 whose remaining atoms another calculation also reached, a fifth were over 10% lower with the rest in its lowest known form. RPBE's removal energies can be far below the others'. In one test each on Si, TiN and HfO₂, relaxing the slabs in RPBE at its own volume raised them by 1, 5 and 19% (up to 0.65 eV), which closed under a fifth of that difference. A second search, twice as hard and from another seed, ended over 0.05 eV a cell above or below the first in 3 of 78 plain overlayers, and in 33 of 76 rebuilt layers. Those 33 differed by a median 3% of the mean reaction energy (0.04 eV), and four by over 10%. On the same structures and one k-point, VASP differed from our DFT code by a mean 0.7% in both 173 reaction energies (0.01 eV) and 100 removal energies (0.03 eV).", "doubts": ["Some of these results are doubtful; see the notes after them."], "lowest_structure_in_r²SCAN+rVV10": "The added atoms lie on the surface, and break none of its back bonds.", "reaction_energies_eV (negative is downhill)": [{"reaction": "1/2 N₂(g) → N(surface)", "mean_from_the_starting_surface": {"r²SCAN+rVV10": -0.92, "RPBE": -0.34, "rev-vdW-DF2": -0.78}, "methods_on_its_sign": "they agree", "mean_from_1_to_4_in_the_cell": {"r²SCAN+rVV10": -0.89, "RPBE": -0.31, "rev-vdW-DF2": -0.75}}, {"reaction": "N(g) → N(surface)", "mean_from_the_starting_surface": {"r²SCAN+rVV10": -5.71, "RPBE": -5.4, "rev-vdW-DF2": -5.94}, "methods_on_its_sign": "they agree"}, {"reaction": "NH₃(g) → N(surface) + 3/2 H₂(g)", "mean_from_the_starting_surface": {"r²SCAN+rVV10": 0.08, "RPBE": 0.47, "rev-vdW-DF2": 0.06}, "methods_on_its_sign": "they agree"}], "taking_off_an_atom": {"about": "The energy to take one atom of the surface into the gas, alone or with ligands from within 5 Å. PET-MAD-S ranked up to 12 unlike atoms that have enough within that reach, mostly with only their own and the nearest others, and DFT relaxed what the easiest of those left behind. That had no further search, so each value is an upper bound on its reaction's energy in this cell. A lone atom was taken from a modified site. Bonds and moves are net changes, since a like atom can drop into the hole. Only these products were tried.", "from_this_surface": [{"leaves_as": "Ru(g)", "its_unpaired_electrons_in_r²SCAN+rVV10": 4, "energy_eV": {"r²SCAN+rVV10": 8.32, "RPBE": 7.44, "rev-vdW-DF2": 8.6}, "methods_on_the_sign": "they agree", "bonds_cut": {"Al–Ru": 6, "Ru–Ru": 1, "Ru–N": 1}, "atoms_tried": 1, "largest_move_of_the_rest_Å": 0.5, "doubts": ["Some of these results are doubtful; see the notes after them."], "notes_on_the_results": {"doubts": ["It's magnetic in r²SCAN+rVV10 (3.1 μB over all atoms) but hardly or not at all in RPBE, so that may be r²SCAN's known excess of magnetism."]}}], "from_the_starting_surface": [{"leaves_as": "Ru(g)", "its_unpaired_electrons_in_r²SCAN+rVV10": 4, "energy_eV": {"r²SCAN+rVV10": 7.37, "RPBE": 6.73, "rev-vdW-DF2": 7.73}, "methods_on_the_sign": "they agree", "bonds_cut": {"Al–Ru": 6}, "atoms_tried": 1, "largest_move_of_the_rest_Å": 0.07, "doubts": ["Some of these results are doubtful; see the notes after them."], "notes_on_the_results": {"doubts": ["It's magnetic in r²SCAN+rVV10 (4.3 μB over all atoms) but hardly or not at all in RPBE, so that may be r²SCAN's known excess of magnetism."]}}]}, "the_modified_layer": {"about": "All in r²SCAN+rVV10, as means over each group. For the surface's own atoms, two numbers are the values before and after the modification. Bonds are judged by distance. A back bond joins two of the starting surface's atoms, other than H and terminal groups, and counts as broken once it's 25% longer or another atom has gone into it. ICOHP (more negative for a stronger covalent bond, and not a bond energy) and the bond order ICOBI come from our DFT code's own, still provisional projection, and compare only between bonds of the same elements. Bader's charges are left out where their basins are in doubt. Löwdin's depend on the projection, and show only trends.", "added_atoms": [{"atoms": "4 N, bonded to 1 Al and 2 Ru", "height_over_those_Å": 1.06, "Bader_charge_e": -1.18, "Löwdin_charge_e": -0.52, "N–Ru": {"length_Å": 1.86, "ICOHP_eV": -5.9, "ICOBI": 0.92}, "N–Al": {"length_Å": 1.967, "ICOHP_eV": -5.35, "ICOBI": 0.6}}], "lowest_and_highest_added_atom_over_the_starting_top_Å": [1.13, 1.13], "mean_distance_to_the_nearest_like_added_atom_Å": {"N": 5.16}, "the_surface's_atoms": [{"atoms": "4 Al, bonded to 1 N of the added atoms", "rise_Å": 0.07, "Bader_charge_e": [1.72, 2.06], "change_of_Löwdin_charge_e": 0.2, "back_bonds_an_atom": {"before": 6.0, "kept": 6.0}, "kept_back_bonds": {"to": "Ru", "length_Å": [2.574, 2.584], "ICOHP_eV": [-1.89, -1.67], "ICOBI": [0.346, 0.275]}}, {"atoms": "8 Ru, bonded to 1 N of the added atoms", "rise_Å": 0.09, "Bader_charge_e": [-1.83, -1.21], "change_of_Löwdin_charge_e": 0.22, "size_of_the_Hirshfeld_moment_μB": [0.3, 0], "back_bonds_an_atom": {"before": 6.0, "kept": 6.0, "new": {"Ru": 1.0}}, "kept_back_bonds": {"to": "Al", "length_Å": [2.577, 2.615], "ICOHP_eV": [-1.94, -1.7], "ICOBI": [0.367, 0.295]}}], "broken_back_bonds_in_the_cell": 0, "the_cell's_net_and_summed_absolute_moments_μB": {"before": [0.01, 6.2], "after": [2.72, 3.1], "note": "3.1 of that last sum lies on the held atoms at the slab's back, and not in the modified layer."}}, "levels_eV": {"work_function_before_and_after": {"r²SCAN+rVV10": [4.83, 5.28], "RPBE": [4.58, 5.02], "rev-vdW-DF2": [4.93, 5.37]}, "its_change": {"r²SCAN+rVV10": 0.44, "RPBE": 0.44, "rev-vdW-DF2": 0.44}}, "other_structures": {"others_that_r²SCAN+rVV10_relaxed_to_within_0.01_to_0.2_eV_a_cell": 2, "some_with_other_sites_or_bonds (which needn't be the next lowest)": [{"r²SCAN+rVV10_energy_above_this_one_eV_a_cell": 1.24, "added_atoms": "3 N bonded to 1 Al and 2 Ru; 1 N bonded to 2 Al and 4 Ru, with at least one of those over 0.6 Å above it. Broken bonds of the surface's own: 0."}]}, "structure": {"about": "Relaxed in r²SCAN+rVV10, in Cartesian Å, and without its 32 deepest atoms.", "cell": [[11.907, 0.0, 0.0], [-5.954, 8.42, 0.0], [0.0, 0.0, 26.0]], "added": ["N 1.49 0.64 9.43", "N 4.46 4.85 9.43", "N 7.44 0.64 9.43", "N -1.49 4.85 9.43"], "others": ["Ru 3.05 4.25 8.38", "Ru -0.07 4.25 8.38", "Ru 6.03 0.04 8.38", "Ru 5.88 4.25 8.38", "Ru 8.86 0.04 8.38", "Ru -2.90 4.25 8.38", "Ru 0.07 0.04 8.38", "Ru 2.90 0.04 8.38", "Al 4.47 6.50 8.35", "Al 7.44 2.29 8.35", "Al -1.49 6.50 8.35", "Al 1.49 2.29 8.35", "Al 7.44 6.24 8.19", "Al 10.42 2.03 8.19", "Al 1.49 6.24 8.19", "Al 4.47 2.03 8.19", "Ru 2.96 2.11 6.23", "Ru -0.02 6.32 6.23", "Ru 5.97 2.11 6.23", "Ru 2.99 6.32 6.23", "Ru 8.91 2.11 6.23", "Ru 5.94 6.32 6.23", "Ru 0.02 2.11 6.23", "Ru -2.96 6.32 6.23", "Al 4.47 4.20 6.18", "Al 1.49 8.41 6.18", "Al -1.49 4.20 6.18", "Al -4.47 8.41 6.18", "Al 7.44 4.22 6.14", "Al 10.42 0.01 6.14", "Al 1.49 4.22 6.14", "Al 4.47 0.01 6.14"]}, "notes_on_the_results": {"doubts": ["It's magnetic in r²SCAN+rVV10 (3.1 μB over all atoms) but hardly or not at all in RPBE, so that may be r²SCAN's known excess of magnetism.", "Of the starting surface: It's magnetic in r²SCAN+rVV10 (6.2 μB over all atoms) but hardly or not at all in RPBE, so that may be r²SCAN's known excess of magnetism."]}, "run_times": ["r²SCAN+rVV10 relaxation of the starting surface in our DFT code, with other functionals' single points (64 atoms): 1,956 s on 16 vCPUs (AMD EPYC).", "r²SCAN+rVV10 relaxations of a gas in our DFT code, with other functionals' single points, 5 runs (1 to 4 atoms): 29 to 407 s each on 8 vCPUs (AMD EPYC, Intel Xeon).", "relaxations with the treatment undone, on the learned potential PET-MAD-S (1.6): 24 s on 32 vCPUs (Intel Xeon).", "r²SCAN+rVV10 relaxations of the surfaces that products leave behind, in our DFT code, with other functionals' single points, 2 runs (63 to 67 atoms): 566 to 1,746 s each on 32 vCPUs (AMD EPYC, AMD EPYC 9755).", "basin hopping on the learned potentials PET-MAD-XS and PET-MAD-S (1.6), 2 runs (68 atoms): 353 to 388 s each on 16 vCPUs (AMD EPYC).", "r²SCAN+rVV10 relaxations of a coverage's candidates in our DFT code, with other functionals' single points (68 atoms): 2,434 s on 32 vCPUs (AMD EPYC).", "relaxations with a learned potential, and not DFT, 2 runs (68 atoms): 1 s each on one shared H100."]}